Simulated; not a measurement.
{"formula": "BaVF6", "space_group": "P-1", "property": "magnetic ground state among collinear orders", "method": {"name": "r²SCAN+U (U = 1 eV on V)", "program": "dft", "known_error": "On oxides and halides with a U in our tests, it told rightly whether a magnet has a net moment or is an antiferromagnet in 158 of 184, missed measured ordered moments by 0.3 μB on average, and gave an order to 10 of 11 that really have none. Its competing phases and elements may have used one too. Put on one zero, their energies agreed within 0.13 meV per atom in nine of ten, but about one magnetic run in fifty ended in another state."}, "notes": ["The moments are spins alone, and a site's is that within a sphere whose radius is about 0.4 of its atom's shortest bond.", "In our tests on five chlorides and bromides, the gap in r²SCAN with a U was up to 1.5 eV too narrow. We have tested no fluoride, whose gap may be several eV too narrow.", "A U can give moments to a compound with one d electron that really has none, as it does the metal SrVO₃, and VO₂, whose ions really pair.", "With a U, an order of the d orbitals can distort a crystal far more than it really does."], "caution": "Some of these results are doubtful; see the notes after them.", "values": {"magnetic_order": "ferromagnetic", "kind_of_order_is_decided_in_this_method": false, "net_moment_μB_per_formula_unit": 1.0, "magnetisation_T": 0.1, "site_moments_μB": {"V": 0.77}, "list_of_orders": [{"order": "parallel spins", "energy_meV_per_magnetic_atom": 0}, {"order": "spins opposed in none of the V–V pairs at 4.80 Å, none at 4.82 Å and all at 4.97 Å", "energy_meV_per_magnetic_atom": 0.1}, {"order": "spins opposed in all of the V–V pairs at 4.80 Å, none at 4.82 Å and none at 4.97 Å", "energy_meV_per_magnetic_atom": 0.1}, {"order": "spins opposed in all of the V–V pairs at 4.80 Å, none at 4.82 Å and all at 4.97 Å", "energy_meV_per_magnetic_atom": 0.1}]}, "structure": {"cell": {"a": 4.8, "b": 4.819, "c": 4.965, "alpha": 97.98, "beta": 98.12, "gamma": 98.08}, "sites": [["Ba", "1a", 0, 0, 0], ["V", "1h", 0.5, 0.5, 0.5], ["F", "2i", 0.1991, 0.2696, 0.5763], ["F", "2i", 0.2604, 0.5737, 0.1971], ["F", "2i", 0.4234, 0.8065, 0.7354]], "relaxed_in": "r²SCAN+U (U = 1 eV on V)", "starting_structure": "a calculated one, made by putting other elements into a structure from the Materials Project or the Crystallography Open Database and relaxing it with the learned potential PET-OMat"}, "ground_state": {"method": "r²SCAN+U", "program": "dft", "energy_above_hull_meV_per_atom": 0}, "notes_on_the_results": {"notes": ["By their coarse meshes of k-points, the list's energies can be several meV off.", "The lowest orders that were compared lie within 1 meV per magnetic atom of each other, so in this method the crystal would order only below about 10 K, if at all, unless other pairs of spins couple more strongly.", "The crystal's relaxation began in space group R-3 with 8 atoms in the primitive cell, and didn't keep that symmetry.", "The magnetic order is undecided, since the lowest states are too close to rank with confidence. One of them has opposed spins and no net moment, and the values are for another.", "This is the lowest state found from nine collinear starts. The list's distances and energies, per V, are from rougher runs with fewer k-points, on the structure relaxed from parallel spins. With the full k-points, and relaxed only where that promised a gain, the best other state lies 0.1 meV per V higher. The gap depends on the order: in r²SCAN+U and on the same k-points, another state, with opposed spins and no net moment, has a gap that is 0.11 eV wider. The list leaves out further states, from +0.2 up.", "The electrons with a U may settle in several states, and this is the lowest that a search found in this cell. The orbitals with a U have less symmetry than the starting structure, and the atoms were free to follow."]}}